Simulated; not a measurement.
{"formula": "Y2NpO6", "space_group": "Immm", "property": "refractive index and optical absorption", "method": {"name": "r²SCAN by independent particles, moved to HSE06's gap, without excitons, local fields, phonons or spin–orbit coupling", "program": "dft", "known_error": "We have no test on magnets, and in our tests on 54 other crystals with direct gaps over 1.2 eV, it missed the refractive index measured below the gap by 3% on average."}, "notes": ["Spin–orbit coupling, which is left out, splits a partly filled f shell, and may change the gap and this spectrum markedly.", "The onsets share the error of HSE06's gap. We have no test on such magnets, and in our tests on four magnetic dioxides of actinides HSE06 missed the measured gap by 0.3 eV on average.", "Coordinates of k are in the reciprocal axes of the conventional cell.", "The remaining notes are on the crystal's structure and ground state.", "A partly filled 5f shell has several states in r²SCAN, and a calculation can end in one that is up to 0.1 eV per atom above the lowest, with another gap and another ranking of the magnetic orders.", "The ground state's moments on neptunium are the spins alone, without the orbital moments that spin–orbit coupling brings. The real moments on neptunium, and their order, may be quite different, or they may vanish.", "r²SCAN puts the filled 5f levels of neptunium too high and the empty ones too low, so the real gap may be much wider than r²SCAN's, as it was by 1.5 to 2 eV in our tests of three dioxides.", "With spin–orbit coupling a gap in r²SCAN is usually too narrow, so it needn't be nearer the real one than the gap without.", "r²SCAN can choose the wrong magnetic order, or give one to a crystal that really has none."], "caution": "Some of these results are doubtful; see the notes after them.", "structure": {"cell": {"a": 3.872, "b": 5.301, "c": 10.925}, "sites": [["Y", "4i", 0, 0, 0.3359], ["Np", "2a", 0, 0, 0], ["O", "4h", 0, 0.2688, 0.5], ["O", "8l", 0, 0.2417, 0.1555]], "relaxed_in": "r²SCAN", "starting_structure": "a calculated one, made by putting other elements into a structure from the Materials Project or the Crystallography Open Database and relaxing it with the learned potential PET-OMat"}, "values": {"refractive_index_at_long_wavelengths": 2.36, "electronic_permittivity": 5.56, "refractive_index_at_589_nm": 2.59, "refractive_index_at_589_nm_by_polarisation": {"along a": 2.9, "along b": 2.39, "along c": 2.43}, "birefringence_at_long_wavelengths": 0.182, "birefringence_at_589_nm": 0.507, "abbe_number": null, "onset_of_direct_absorption_at_1_per_μm_eV": 2.54, "onset_above_band_gap_eV": 0.26, "onset_of_direct_absorption_at_10_per_μm_eV": 2.61, "direct_absorption_at_589_nm_per_μm": 0, "efficiency_of_an_ideal_solar_cell_0.5_μm_thick_by_direct_absorption_percent": 9.6}, "ground_state": {"method": "r²SCAN", "program": "dft", "energy_above_hull_meV_per_atom": 0, "magnetic_order": "ferromagnetic", "kind_of_order_is_decided_in_this_method": false}, "notes_on_the_results": {"notes": ["Every transition is moved up by 1.74 eV, which makes the least direct gap 2.54 eV, as in HSE06. The band gap in HSE06 is 2.29 eV, and without phonons nothing is absorbed between the two.", "The transition across r²SCAN's least direct gap, at the zone-boundary point k = (0, 0, 1), is forbidden or nearly so: its Kane energy 2|p|²/m is under 0.01 eV. The first transition at that point whose mean Kane energy is 1 eV or more lies 2.66 eV higher. But absorption is strong just above that gap, so the transition across the least direct gap doesn't describe the edge.", "Some polarisation reaches 1 per μm at 2.54 eV, and each has done so by 2.89 eV. But they don't all reach it at once until 3.62 eV. By axis, it is first reached at 2.54 eV along a, 2.60 eV along b and 2.89 eV along c.", "Up to 10 eV, the mean ε₂, smoothed by 0.1 eV, has peaks of 5.8 at 2.7 eV, 3.9 at 4.1 eV, 5.3 at 4.9 eV and 3.5 at 9.2 eV.", "The mean index rises by 0.6941 from 656 to 486 nm, for an Abbe number of 2.3, which doesn't count, since the crystal absorbs at or near those wavelengths.", "Sunlight (AM1.5G) offers 9.2 mA/cm² above the band gap of 2.29 eV, of which a film 500 nm thick on a mirror, with no reflection at its front, absorbs 5.3 by direct transitions. With only the radiative loss of a perfect absorber with that gap, a film's efficiency would be 9.6%. That is as uncertain as the absorption near the edge.", "The shift exceeds the gap that it corrects, so the strength of the absorption near the edge is uncertain. Where that absorption is strong, the index is uncertain too, even at long wavelengths. In a magnet one shift for all transitions is crude, and those within an ion's own shell, which colour many such crystals, are missing. With Np, spin–orbit coupling could lower the edge by anything from almost nothing to about 1.2 eV, and no value from this spectrum is corrected for that. If p, d or f levels of Np form a band edge, spin–orbit coupling mixes them, which can brighten a weak or forbidden transition, though not one that parity forbids, and can shrink the spread between polarisations. r²SCAN misplaces the f levels of Np, so the transitions from or to them are unreliable.", "The remaining notes are on the crystal's structure and ground state.", "The magnetic order is undecided, since the lowest states are too close to rank with confidence.", "The gap depends on the order: in r²SCAN and on the same k-points, another state, with opposed spins and no net moment, has a gap that is 0.09 eV wider."]}, "run_times": {"this_property": ["HSE06 single point with band energies, 2 runs (9 atoms, 72 k-points, bands at 2 k-points, spin-polarised): 1.8 to 1.9 min each on 16 vCPUs (AMD EPYC).", "PBEsol+U single point, 2 runs (9 atoms, 32 k-points, spin-polarised): 4 to 10 s each on 4 vCPUs (Intel Xeon).", "PBEsol+U search for the lowest filling of the orbitals (9 atoms, 32 k-points, spin-polarised, light settings): 44 s on 4 vCPUs (Intel Xeon 6975P-C).", "r²SCAN single point with independent-particle optics, 2 runs (9 atoms, 480 k-points, spin-polarised): 43 s (1 k-point for the optics, 34 empty bands) and 6.2 min (48 empty bands, k·p interpolation between the k-points) on 4 vCPUs (AMD EPYC).", "Together these used 91 vCPU-minutes."]}}